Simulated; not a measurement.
{"material": "amorphous SiO₂/largely crystalline HfO₂ with an oxide layer of 50% Ga and 50% Li", "family": "dipole layers between amorphous silica and largely crystalline hafnia", "design": {"dopant": "Li", "codopant": "Ga", "share": 50}, "added_cations_1e14_per_cm2": {"Ga": 3.63, "Li": 3.63}, "method": "Learned potentials made this structure. NEP89 quenched the two films, and PET-MAD relaxed them, and then, with every mass set to 25 u, melted the middle of the stack at 5000 K, held it at 3200 K for 4.5 ps, cooled it to 1400 K in 9 ps and then to 100 K, and relaxed it. r²SCAN at 500 eV (PAW, Γ point, dipole correction) then relaxed it for up to 12 steps, towards 0.12 eV/Å. Atoms tagged 0 stayed where the potentials put them, and those tagged 2 moved as one body. The undoped stacks' and crystalline oxides' values were calculated beforehand in the DFT code, with the same PAW files. A threshold shift is the vacuum step of a blank, which is the same stack with a layer of HfO₂, less this stack's.", "check_against_measurements": "This method missed its check: for six elements, differences between mean shifts were 0.32 V off, where 0.25 was allowed and predicting no change gives 0.44. That supports a large change's direction, and not its size. The other quantities are unchecked. No measured shift was compared for Ga. No measured shift was compared for Li.", "limits": "There is no silicon channel, gate metal or fixed charge, and the layer was put at the interface by hand. The potentials have no explicit long-range electrostatics. PET-MAD's energies favour large dipoles more than r²SCAN's do, so it probably exaggerates differences between layers. The slab's free faces can set its gap. The melt's height is fixed by an assumed volume for each oxide, which the added thickness mostly repeats.", "note": "This is one small glass. Its step scatters from glass to glass by 0.6 to 1.2 V, depending on the layer, so only the mean of many is a prediction. A state's shares are as the DFT code divides it among the atoms, and another division would give other shares.", "zero_of_the_shifts": "The blank only adds HfO₂ to HfO₂, which should shift nothing, yet its vacuum step lies 0.26 ± 0.05 V from that of the stack with no layer, for an unknown cause. So the zero of these shifts is unsure by about that much, and those from the blank were mostly more negative than the measured ones.", "threshold_shift_of_all_cells_V": {"mean": -0.603, "standard_error": 0.082, "cells": 127, "mean_from_the_stack_with_no_layer": -0.336}, "r2SCAN": {"vacuum_step_hafnia_less_silica_eV": -0.14, "slab_gap_eV": 3.361, "highest_filled_state_shares": {"O": 0.9, "Si": 0.0, "Hf": 0.0, "Li": 0.06, "Ga": 0.03}, "lowest_empty_state_shares": {"O": 0.58, "Si": 0.38, "Hf": 0.0, "Li": 0.03, "Ga": 0.01}, "threshold_shift_V": -1.005, "largest_force_left_eV_per_angstrom": 0.117, "dopants": {"Ga": {"effective_coordination_number": 3.93, "oxygen_bond_angstrom": 1.866, "share_of_its_oxygens_on_Si": 0.46, "share_of_its_oxygens_on_Hf": 0.62}, "Li": {"effective_coordination_number": 2.31, "oxygen_bond_angstrom": 1.887, "share_of_its_oxygens_on_Si": 0.44, "share_of_its_oxygens_on_Hf": 0.56}}, "Si_O_Si_bridges": 42, "oxygens_on_one_Si": 11, "O_O_bonds": 0}, "structure_from_the_learned_potentials": {"cell_angstrom": [10.5, 10.5, 28.0], "elements": "O O O O O O O O O Si O O Si Si O Si Si Si O O O O O O O Si O O O O O Si O O O O O O O O O O Si Si Si O Si O O O Si O O O Si Si O O Si Si Si O Si O Si Si O O Si O Si Si O Hf O O Hf Hf Hf O O Hf Hf O O O O Hf O O O O Hf Hf Hf Hf Hf O O O O Hf Hf O O O Hf O Hf O O O Hf Hf O O Hf O O Hf O Hf O O O Hf Hf O O O O O O Hf O O O O O O O O O O O Li O O Ga Li O Li Ga O Li Ga Ga O O O", "tags": "0110111011010100010100100010011100100001110011011111110100010000010011112111221212211112112211111122211222221222112122222212122111112212221211111111111111111111", "positions_angstrom": [[2.528, 2.356, 7.752], [2.412, 8.338, 10.834], [1.319, 2.064, 9.98], [9.384, 2.866, 5.479], [0.402, 1.847, 13.385], [0.094, 3.886, 11.767], [10.492, 10.349, 15.11], [5.701, 1.542, 8.137], [6.926, 8.335, 15.586], [1.459, 7.467, 9.887], [9.777, 0.232, 5.749], [1.339, 5.928, 10.424], [1.121, 2.605, 8.526], [10.313, 9.661, 13.668], [4.651, 5.591, 5.209], [5.046, 5.304, 8.364], [5.757, 1.38, 6.524], [9.08, 8.778, 9.489], [10.267, 6.33, 7.565], [8.936, 1.737, 11.421], [6.161, 8.542, 7.867], [0.676, 4.146, 8.369], [1.335, 0.94, 16.782], [8.3, 8.687, 6.197], [2.06, 7.514, 8.35], [2.782, 2.344, 6.133], [6.568, 0.425, 11.919], [6.246, 7.569, 5.424], [6.214, 5.723, 7.332], [8.497, 9.847, 10.508], [10.457, 8.082, 9.94], [10.452, 5.304, 11.039], [2.756, 3.814, 5.446], [6.211, 10.37, 6.05], [4.191, 1.874, 10.464], [10.495, 1.789, 7.685], [9.468, 9.701, 8.203], [2.093, 6.323, 6.04], [4.251, 1.66, 5.911], [3.822, 10.007, 12.079], [8.916, 5.917, 14.451], [7.865, 7.664, 9.444], [6.706, 8.83, 6.37], [8.045, 3.649, 6.066], [2.568, 8.914, 12.357], [5.906, 6.451, 14.068], [3.29, 5.213, 6.028], [5.772, 8.916, 13.334], [8.931, 10.196, 13.024], [5.232, 6.555, 9.41], [5.627, 7.914, 14.619], [5.329, 3.926, 9.198], [5.709, 8.823, 10.576], [9.97, 6.392, 12.129], [1.117, 7.121, 7.079], [8.222, 0.319, 11.722], [1.428, 1.684, 5.485], [7.371, 4.934, 5.237], [9.78, 4.975, 8.331], [9.82, 2.647, 12.486], [6.162, 5.963, 5.726], [6.855, 2.518, 6.089], [9.676, 9.382, 6.633], [8.59, 4.231, 7.506], [10.389, 1.69, 6.053], [6.235, 7.881, 9.352], [3.717, 4.89, 7.558], [0.492, 8.458, 6.387], [5.452, 9.665, 11.96], [9.333, 5.218, 9.857], [4.86, 2.404, 9.192], [10.228, 6.565, 13.698], [3.564, 9.109, 22.791], [3.618, 4.387, 17.45], [0.154, 0.293, 19.051], [5.384, 5.697, 17.298], [1.815, 2.709, 22.36], [1.815, 7.958, 22.358], [0.142, 4.281, 17.494], [7.066, 6.668, 22.727], [8.818, 0.511, 17.129], [3.564, 5.294, 21.26], [5.315, 7.957, 22.359], [1.732, 8.405, 16.715], [5.18, 3.579, 13.16], [10.312, 3.445, 15.527], [6.937, 2.719, 18.936], [0.068, 0.044, 21.26], [0.161, 8.178, 18.822], [8.695, 5.877, 17.04], [0.062, 3.859, 22.784], [5.314, 9.424, 20.971], [1.893, 1.75, 18.648], [5.188, 1.578, 18.598], [5.321, 6.979, 18.76], [0.194, 9.699, 17.265], [6.908, 4.257, 17.573], [7.021, 8.097, 18.514], [0.066, 6.67, 22.727], [3.566, 1.419, 22.733], [1.815, 4.173, 20.969], [7.221, 9.76, 17.341], [2.625, 6.917, 15.334], [8.817, 9.428, 20.967], [1.817, 1.446, 20.779], [8.818, 6.699, 20.772], [8.815, 2.707, 22.353], [0.066, 9.111, 22.784], [8.798, 1.787, 18.716], [7.062, 3.858, 22.78], [5.312, 1.445, 20.773], [7.066, 1.418, 22.724], [8.915, 7.042, 18.7], [1.934, 7.175, 18.628], [5.315, 6.696, 20.775], [1.061, 6.049, 14.355], [5.313, 2.708, 22.354], [8.814, 4.176, 20.965], [8.82, 1.448, 20.771], [0.064, 5.293, 21.258], [1.817, 6.695, 20.775], [7.065, 0.041, 21.258], [4.345, 8.09, 15.589], [3.565, 3.86, 22.786], [0.122, 2.855, 18.935], [7.064, 5.293, 21.258], [3.565, 0.042, 21.264], [8.758, 3.392, 17.428], [5.206, 3.108, 17.132], [3.715, 8.109, 18.528], [3.583, 2.883, 18.952], [3.467, 0.371, 19.044], [1.818, 9.422, 20.967], [8.816, 7.96, 22.355], [7.152, 0.239, 19.137], [3.565, 6.668, 22.73], [0.065, 1.418, 22.73], [5.312, 4.174, 20.964], [5.491, 0.158, 17.1], [7.065, 9.109, 22.784], [1.895, 3.337, 17.194], [3.529, 5.61, 19.132], [7.152, 5.591, 19.181], [9.057, 8.438, 16.933], [6.947, 4.236, 15.487], [3.818, 9.463, 17.143], [1.144, 9.684, 12.707], [1.852, 5.861, 17.106], [8.362, 7.181, 15.715], [2.501, 0.991, 10.734], [2.837, 7.827, 13.467], [6.726, 2.744, 12.847], [0.467, 1.702, 15.252], [8.533, 3.194, 13.337], [3.962, 3.111, 12.014], [5.338, 4.758, 14.472], [8.659, 4.069, 14.918], [3.708, 5.161, 15.398], [9.938, 8.12, 14.092], [10.487, 5.618, 19.072]]}, "structure_after_r2SCAN": {"cell_angstrom": [10.5, 10.5, 28.0], "elements": "O O O O O O O O O Si O O Si Si O Si Si Si O O O O O O O Si O O O O O Si O O O O O O O O O O Si Si Si O Si O O O Si O O O Si Si O O Si Si Si O Si O Si Si O O Si O Si Si O Hf O O Hf Hf Hf O O Hf Hf O O O O Hf O O O O Hf Hf Hf Hf Hf O O O O Hf Hf O O O Hf O Hf O O O Hf Hf O O Hf O O Hf O Hf O O O Hf Hf O O O O O O Hf O O O O O O O O O O O Li O O Ga Li O Li Ga O Li Ga Ga O O O", "tags": "0110111011010100010100100010011100100001110011011111110100010000010011112111221212211112112211111122211222221222112122222212122111112212221211111111111111111111", "positions_angstrom": [[2.528, 2.356, 7.752], [2.45, 8.357, 10.846], [1.326, 2.064, 9.975], [9.384, 2.866, 5.479], [0.465, 1.93, 13.404], [0.164, 3.922, 11.734], [10.662, 10.471, 15.112], [5.701, 1.542, 8.137], [7.076, 8.498, 15.582], [1.492, 7.496, 9.898], [9.777, 0.232, 5.749], [1.38, 5.949, 10.399], [1.121, 2.605, 8.526], [10.446, 9.805, 13.664], [4.651, 5.591, 5.209], [5.046, 5.304, 8.364], [5.757, 1.38, 6.524], [9.107, 8.802, 9.514], [10.267, 6.33, 7.565], [8.972, 1.814, 11.46], [6.161, 8.542, 7.867], [0.676, 4.146, 8.369], [1.476, 1.114, 16.802], [8.3, 8.687, 6.197], [2.06, 7.514, 8.35], [2.782, 2.344, 6.133], [6.64, 0.471, 11.896], [6.246, 7.569, 5.424], [6.214, 5.723, 7.332], [8.589, 9.885, 10.55], [10.488, 8.104, 9.94], [10.499, 5.347, 11.04], [2.756, 3.814, 5.446], [6.211, 10.37, 6.05], [4.267, 1.932, 10.529], [10.495, 1.789, 7.685], [9.468, 9.701, 8.203], [2.093, 6.323, 6.04], [4.251, 1.66, 5.911], [3.894, 10.082, 12.031], [9.062, 6.071, 14.494], [7.885, 7.701, 9.456], [6.706, 8.83, 6.37], [8.045, 3.649, 6.066], [2.63, 9.015, 12.339], [6.071, 6.566, 14.106], [3.29, 5.213, 6.028], [5.846, 9.003, 13.329], [9.016, 10.295, 13.066], [5.247, 6.564, 9.403], [5.772, 8.03, 14.643], [5.389, 3.935, 9.176], [5.747, 8.854, 10.572], [10.072, 6.431, 12.152], [1.117, 7.121, 7.079], [8.295, 0.375, 11.748], [1.428, 1.684, 5.485], [7.371, 4.934, 5.237], [9.78, 4.975, 8.331], [9.887, 2.724, 12.504], [6.162, 5.963, 5.726], [6.855, 2.518, 6.089], [9.676, 9.382, 6.633], [8.59, 4.231, 7.506], [10.389, 1.69, 6.053], [6.254, 7.893, 9.361], [3.717, 4.89, 7.558], [0.492, 8.458, 6.387], [5.516, 9.722, 11.948], [9.363, 5.251, 9.864], [4.959, 2.413, 9.251], [10.374, 6.68, 13.711], [3.754, 9.324, 22.818], [3.793, 4.561, 17.488], [0.329, 0.488, 19.074], [5.566, 5.877, 17.325], [2.005, 2.923, 22.388], [2.006, 8.172, 22.385], [0.328, 4.451, 17.522], [7.257, 6.883, 22.754], [8.996, 0.698, 17.135], [3.754, 5.508, 21.287], [5.506, 8.171, 22.386], [1.88, 8.558, 16.725], [5.331, 3.694, 13.244], [10.486, 3.593, 15.544], [7.123, 2.914, 18.971], [0.259, 0.259, 21.287], [0.322, 8.373, 18.846], [8.847, 6.057, 17.076], [0.253, 4.074, 22.811], [5.504, 9.639, 20.998], [2.07, 1.933, 18.675], [5.373, 1.771, 18.62], [5.488, 7.168, 18.783], [0.358, 9.864, 17.288], [7.09, 4.442, 17.614], [7.186, 8.286, 18.52], [0.256, 6.884, 22.754], [3.757, 1.634, 22.76], [2.006, 4.388, 20.996], [7.394, 9.953, 17.357], [2.746, 7.065, 15.366], [9.008, 9.642, 20.994], [2.008, 1.661, 20.806], [9.009, 6.913, 20.8], [9.005, 2.921, 22.381], [0.256, 9.326, 22.812], [8.985, 1.969, 18.735], [7.253, 4.072, 22.807], [5.502, 1.66, 20.8], [7.257, 1.632, 22.751], [9.083, 7.228, 18.734], [2.097, 7.353, 18.663], [5.505, 6.91, 20.802], [1.2, 6.151, 14.374], [5.504, 2.922, 22.381], [9.005, 4.391, 20.993], [9.011, 1.663, 20.798], [0.255, 5.507, 21.286], [2.008, 6.91, 20.802], [7.256, 0.256, 21.285], [4.479, 8.208, 15.592], [3.756, 4.075, 22.813], [0.306, 3.05, 18.966], [7.254, 5.508, 21.286], [3.756, 0.257, 21.291], [8.94, 3.563, 17.447], [5.383, 3.286, 17.162], [3.881, 8.288, 18.532], [3.763, 3.075, 18.986], [3.654, 0.564, 19.065], [2.008, 9.636, 20.994], [9.007, 8.174, 22.382], [7.345, 0.431, 19.147], [3.755, 6.883, 22.758], [0.256, 1.633, 22.757], [5.503, 4.389, 20.991], [5.672, 0.346, 17.112], [7.256, 9.324, 22.811], [2.076, 3.503, 17.22], [3.706, 5.806, 19.16], [7.34, 5.793, 19.207], [9.22, 8.619, 16.932], [7.116, 4.368, 15.525], [3.992, 9.655, 17.159], [1.236, 9.853, 12.641], [2.014, 6.029, 17.14], [8.507, 7.342, 15.752], [2.542, 1.104, 10.822], [2.892, 7.986, 13.498], [6.849, 2.795, 13.054], [0.605, 1.84, 15.282], [8.653, 3.327, 13.383], [4.145, 3.142, 12.107], [5.493, 4.888, 14.544], [8.828, 4.22, 14.957], [3.859, 5.312, 15.435], [10.137, 8.249, 14.052], [10.669, 5.814, 19.086]]}, "run_times": ["melt and quench of 2 cells with the learned potential PET-MAD, 64 runs (160 atoms): 3,092 to 6,317 s each on 4 vCPUs (AMD EPYC, Intel Xeon).", "r²SCAN relaxation, 128 runs (160 atoms): 94 to 675 s each on 16 vCPUs (AMD EPYC, Intel Xeon).", "HSE06 single point, 4 runs (160 atoms): 408 to 799 s each on 16 vCPUs (AMD EPYC, Intel Xeon)."]}